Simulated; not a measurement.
{"formula": "NpO2F2", "space_group": "R-3m", "property": "altermagnetism and spin splitting", "method": {"name": "r²SCAN+rVV10", "program": "dft", "known_error": "Its classing of a given order agreed with a second analysis for all 137 antiferromagnets in our tests, so it is as sure as the calculated order and structure."}, "notes": ["These values belong to the calculated collinear order, which may well not be the real one, and another order would have others.", "The values leave out spin–orbit coupling.", "The remaining notes are on the crystal's structure and ground state.", "A partly filled 5f shell has several states in r²SCAN, and a calculation can end in one that is up to 0.1 eV per atom above the lowest, with another gap and another ranking of the magnetic orders.", "The moments on neptunium are the spins alone, without the orbital moment, which opposes the spin and is usually as large or larger. The real moments on neptunium, and their order, may be quite different, or they may vanish.", "r²SCAN puts the filled 5f levels of neptunium too high and the empty ones too low, so the real gap may be much wider than r²SCAN's, as it was by 1.5 to 2 eV in our tests of three dioxides.", "The ground state's two gaps alone don't show whether spin–orbit coupling has inverted the bands.", "With spin–orbit coupling a gap in r²SCAN+rVV10 is usually too narrow, unless the bands are inverted, so it needn't be nearer the real one than the gap without.", "r²SCAN+rVV10 can choose the wrong magnetic order, or give one to a crystal that really has none."], "caution": "The crystal's structure or ground state is in some doubt; see the notes after the results.", "structure": {"cell": {"a": 4.176, "c": 15.014}, "sites": [["Np", "3a", 0, 0, 0], ["O", "6c", 0, 0, 0.1151], ["F", "6c", 0, 0, 0.335]], "relaxed_in": "r²SCAN+rVV10", "starting_structure": "a calculated one from the Materials Project"}, "values": {"is_altermagnet": false, "largest_spin_moment_within_a_sphere_μB": 0.75}, "ground_state": {"method": "r²SCAN+rVV10", "program": "dft", "energy_above_hull_meV_per_atom": 11, "magnetic_order": "antiferromagnetic", "kind_of_order_is_decided_in_this_method": false}, "notes_on_the_results": {"notes": ["In the calculated order, spins are opposed in 1/3 of the Np–Np pairs at 4.18 Å and in 5/6 at 5.56 Å. The real crystal's pattern can be another.", "It isn't an altermagnet, since a translation takes one spin's atoms to the other's, which makes the two spins' bands the same at every k-point. None of the orders that were searched is one.", "The remaining notes are on the crystal's structure and ground state.", "The crystal lies 11 meV per atom above another structure of this formula, one from the Materials Project in space group R-3m too, with much the same sites.", "The magnetic order is undecided, since the lowest states are too close to rank with confidence.", "The pattern of the opposed spins is in doubt, since the order that was lowest in rougher runs seems to lack a change of structure by which the ground state gained.", "In its magnetic order, a distortion strains the crystal by up to 0.8%, which is averaged out in the structure that is given."]}}